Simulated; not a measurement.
{"formula": "Ca2MoO5", "space_group": "C2", "property": "spontaneous polarisation and its reversal", "method": {"name": "r²SCAN, by the Berry phase along a path from a relaxed non-polar structure, at 0 K", "program": "The DFT code, with our own scripts for that structure, the path, the branch and the barrier", "known_error": "In our tests on 22 ferroelectric phases, the polarisation at 0 K was typically 28% from the one measured at finite temperature and usually too high, by half or more in all five with barriers under 5 meV per atom. At worst it was 6.6 times the measured one in SrBi₂Ta₂O₉ and 3.5 times in Sn₂P₂S₆, or 1.9 and 2.3 times other published values, which we took up only after seeing those misses. No measurement tests the barrier or the field."}, "notes": ["The polarisation is the change from the reference, a non-polar structure halfway to the reversed crystal, on the one branch that the Berry phase follows over 5 points of a path from there to the crystal, which are interpolated and not relaxed. It is the charge that this route carries, and one that moves other atoms, or turns whole molecules, can give another size or the opposite sign.", "The reference was relaxed with its symmetry held, and is given with its own axes, origin and order of sites.", "The shifts of the crystal's sites run from the reference to the crystal, and are measured from the mean of the O atoms.", "The reference is the top of the path. Another route could be easier.", "The ideal field comes from the path's steepest slope of the energy against the polarisation, with the whole crystal turning over at once. Real crystals switch at far lower fields, by moving the walls between domains, if they don't break down first.", "Of four far references that were found, DFT was given only the nearest two.", "The remaining notes are on the crystal's structure and ground state.", "In a wide-gap oxide of Ti, V, Nb, Ta, Mo or W, the gap in r²SCAN is typically 0 to 15% below the measured edge of absorption, by our tests."], "caution": "Some of these results are doubtful; see the notes after them.", "structure": {"cell": {"a": 10.414, "b": 4.339, "c": 6.45, "beta": 124.41}, "sites": [["Ca", "4c", 0.1963, 0, 0.7431], ["Mo", "2a", 0, 0.0648, 0], ["O", "2a", 0, 0.4727, 0], ["O", "4c", 0.0454, 0.9758, 0.318], ["O", "4c", 0.2134, 0.9985, 0.1276]], "relaxed_in": "r²SCAN", "starting_structure": "a calculated one from the Alexandria database"}, "values": {"spontaneous_polarisation_μC_per_cm2": 38.4, "switching_barrier_upper_bound_meV_per_atom": 55.3, "polar_well_depth_upper_bound_meV_per_atom": 55.3, "ideal_switching_field_upper_bound_MV_per_cm": 26.1, "its_components_along_the_axes_μC_per_cm2": {"b": 38.4}, "quanta_between_branches_μC_per_cm2": {"b": 57.8}, "shifts_along_the_polarisation_Å": {"Ca": 0.07, "Mo": 0.35, "O1": -0.05, "O2": -0.04, "O3": 0.06}, "reference_band_gap_eV": 1.96, "reference_energy_above_the_crystal_meV_per_atom": 55.3, "reference_structure": {"space_group": "C2/m", "cell": {"a": 10.624, "b": 4.01, "c": 6.574, "beta": 123.65}, "sites": [["Ca", "4i", 0.1899, 0, 0.7361], ["Mo", "2a", 0, 0, 0], ["O", "2b", 0, 0.5, 0], ["O", "4i", 0.0473, 0, 0.3206], ["O", "4i", 0.2085, 0, 0.1164]]}}, "ground_state": {"method": "r²SCAN", "program": "dft", "energy_above_hull_meV_per_atom": 71, "magnetic_order": "none"}, "notes_on_the_results": {"notes": ["The path has a gap at every point that was calculated.", "The search went on to far references, which take a large shear, or a shift of over 1.2 Å for some atom or 0.56 Å as a root mean square, but any that DFT was given couldn't be relaxed, or changed too far as it relaxed."]}, "run_times": {"this_property": ["r²SCAN relaxation, 7 runs (8 atoms): from 6 s (72 k-points, 2 steps) to 60 s (81 k-points, 32 steps) on 4 vCPUs (AMD EPYC), summing to 3.5 min.", "r²SCAN relaxation, 2 runs (8 atoms, 160 k-points, cell with vacuum, 2 steps): 8 to 9 s each on 16 vCPUs (AMD EPYC).", "r²SCAN single point (8 atoms, 360 k-points): 11 s on 4 vCPUs (AMD EPYC).", "r²SCAN single point with band energies, 2 runs (8 atoms, 72 k-points): 7 s (bands at 25 k-points) and 10 s (bands at 133 k-points) on 4 vCPUs (AMD EPYC).", "r²SCAN single point with Berry-phase polarisation, 5 runs (8 atoms, 8×8×8 k-mesh): 35 to 53 s each on 4 vCPUs (AMD EPYC), summing to 4.0 min.", "The learned potential PET-OMat, screening of polarisation-switching paths (8 atoms, 4 paths): 16 s on 4 vCPUs (AMD EPYC).", "Together these used 38 vCPU-minutes."]}}